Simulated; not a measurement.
{"formula": "Na3OCl", "space_group": "Pm-3m", "property": "point defect", "of": {"defect": "interstitial Cl"}, "method": {"name": "DD-RSH-CAM supercell at one k-point, with the atoms held where r²SCAN left them after a search in PBEsol, and corrected for its size", "program": "VASP 6.6.1, with our DFT code for the band gap and the permittivities, and pydefect 0.10.1 for the correction"}, "notes": ["Only its likeliest places were calculated, so a lower one may have been missed. Only the nearest neighbours are listed, so longer bonds may be left out.", "In our tests on nine oxides of Zn, Cd or main-group metals, DD-RSH-CAM's gap was always wider than the measured one, by 0.7 eV on average. So this gap may be too wide, and levels may lie nearer one edge or both than is given.", "The remaining notes are on the crystal's structure and ground state.", "The gap in r²SCAN is typically 20 to 30% too narrow, by our tests."], "caution": "Some of these results are doubtful; see the notes after them.", "values": {"host_band_gap_eV": 5.98, "stable_charges": [1, -1], "transition_levels": [{"charges": "+1/-1", "above_valence_band_eV": 2.65, "below_conduction_band_eV": 3.33}]}, "structure": {"cell": {"a": 4.466}, "sites": [["Na", "3c", 0, 0.5, 0.5], ["O", "1b", 0.5, 0.5, 0.5], ["Cl", "1a", 0, 0, 0]], "relaxed_in": "r²SCAN", "starting_structure": "a measured one from the Crystallography Open Database"}, "ground_state": {"method": "r²SCAN", "program": "our DFT code", "energy_above_hull_meV_per_atom": 7, "magnetic_order": "none"}, "notes_on_the_results": {"notes": ["Charges from +1 to −1 were calculated, in a supercell of 50 atoms whose images lie 10.0 Å apart. There, at one mean-value k-point, away from Γ, VASP relaxed 13 defect structures with PBEsol, and then, with r²SCAN, the best at each charge that the defect held. A relaxation stops, often at its first step in the second functional, once it is predicted to gain under 4 meV more in the first or 8 meV in the second, and that gain is counted. One that runs out of steps may have up to 50 meV left. The size correction (after Kumagai and Oba) uses a static permittivity of 14.5.", "VASP then ran DD-RSH-CAM on three of the defect's structures and on the perfect cell, with the atoms held. Those are the states that were stable in r²SCAN or might become so, and the hybrid hasn't tested any other charge. The valence-band top is the perfect cell's highest level, moved by r²SCAN's step from its k-point to the true top, and the gap of 6.0 eV is DD-RSH-CAM's by our DFT code. DD-RSH-CAM's share of exact exchange falls from 100% at short range to 38% at long range, which is the inverse of the crystal's electronic permittivity, and is half way between at 0.4 Å.", "As the Fermi level rises through the gap, the defect's charge goes from +1 to −1. (+1/−1) lies 2.65 eV above the valence-band top and 3.33 eV below the conduction-band bottom. It takes more than one electron at once (negative U), and there the charge 0 lies 0.27 eV higher.", "Counting from the valence-band top, the study from r²SCAN's energies, in HSE06's gap of 3.6 eV, has (+1/−1) at 0.86 eV. That puts (+1/−1) 2.72 eV below HSE06's conduction-band bottom.", "At a charge of −1, it has 4 Na at 2.53 Å and 1 Cl at 3.05 Å, and 2 Cl atoms have moved 0.8 to 1.0 Å away from it. At a charge of +1, it has 1 O at 1.74 Å, and 4 Na atoms have moved 0.6 to 0.8 Å away from it.", "At a charge of +1, DD-RSH-CAM leaves a force of 1.9 eV/Å, net of any in the perfect cell, on an atom, so that state might gain up to some tenths of an eV by relaxing.", "At a charge of +1 at least one starting structure didn't settle, or rearranged the whole cell, and is left out. Not every starting structure settled in the search for a distortion that traps a hole at a charge of −1, so a lower state at a charge of 0 may have been missed.", "Another form of this crystal is 3 meV per atom lower, so this one may be unstable to a distortion that this supercell can't hold."], "on_the_method": {"known_error": "This sort of defect wasn't checked systematically, but donors' levels deeper than 0.1 eV were 0.4 eV from measured ones on average, and anion vacancies' 0.2 eV."}}, "run_times": {"this_property": ["Our DFT code, r²SCAN DFPT permittivity and Born charges with their ground state (5 atoms, 256 k-points, further k-points of its own for the field's response): 10 s on 4 vCPUs (AMD EPYC).", "Our DFT code, RPA@r²SCAN dielectric matrix at one q-point with its ground state (5 atoms, 4 k-points, 800 empty bands, 150 eV screening cutoff): 7 s on 4 vCPUs (Intel Xeon).", "Our DFT code, DD-RSH-CAM single point (5 atoms, 5×5×5 k-mesh): 4 s on 16 vCPUs (AMD EPYC).", "Our DFT code, DD-RSH-CAM's screened stand-in single point with band energies (5 atoms, 5×5×5 k-mesh, bands at 2 k-points): 8 s on 16 vCPUs (AMD EPYC).", "Our DFT code, r²SCAN single point, 2 runs (5 atoms): 3 s (500 k-points) and 4 s (5×5×5 k-mesh) on 4 vCPUs (Intel Xeon).", "Our DFT code, HSE06 single point with band energies (5 atoms, 5×5×5 k-mesh, bands at 2 k-points): 6 s on 16 vCPUs (AMD EPYC).", "Our DFT code, r²SCAN single point with band energies (5 atoms, 256 k-points, bands at 4 k-points): 5 s on 4 vCPUs (Intel Xeon).", "Our DFT code, r²SCAN DFPT Γ-point phonons, permittivity and Born charges with their ground state (5 atoms, 256 k-points, further k-points of its own for the field's response): 31 s on 4 vCPUs (AMD EPYC).", "pydefect, finite-size charge corrections, 22 runs: 2 to 4 s each on 4 vCPUs, summing to 58 s.", "Its runs, timed or not, include those on the perfect crystal, and the semilocal search for the defect's structures."]}}